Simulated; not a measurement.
{"formula": "MnIrCuGa", "space_group": "F-43m", "property": "magnetic ground state among collinear orders", "method": {"name": "r²SCAN", "program": "dft", "known_error": "On metals of V to Ni other than oxides and halides in our tests, it told rightly whether a magnet has a net moment or is an antiferromagnet in 82 of 96, made strong magnets' net moments 14% too large on average, and gave moments to 13 of 22 that have no magnetic order. Its competing phases and elements may have used any of our builds. Put on one zero, their energies agreed within 0.13 meV per atom in nine of ten, but about one magnetic run in fifty ended in another state."}, "notes": ["The moments are spins alone, and a site's is that within a sphere whose radius is about 0.4 of its atom's shortest bond.", "The values with spin–orbit coupling rest on a further run, with no atom moved and the spins started along c. All the others leave it out.", "Plain r²SCAN's moments in the antiferromagnetic metals that we tested were about right where the measured ones are large, but 1 to 2 μB too high where those are about 2 μB or less. Plain r²SCAN also gives moments, small or large, to many metals that have no magnetic order."], "caution": "Some of these results are doubtful; see the notes after them.", "structure": {"cell": {"a": 6.006}, "sites": [["Mn", "4a", 0, 0, 0], ["Ir", "4c", 0.25, 0.25, 0.25], ["Cu", "4d", 0.75, 0.75, 0.75], ["Ga", "4b", 0.5, 0.5, 0.5]], "relaxed_in": "r²SCAN", "starting_structure": "a calculated one from the Open Quantum Materials Database"}, "values": {"magnetic_order": "antiferromagnetic", "kind_of_order_is_decided_in_this_method": true, "net_moment_μB_per_formula_unit": 0.0, "site_moments_μB": {"Mn": [3.71, -3.71], "Ir": [0.12, -0.12]}, "with_spin_orbit": {"sizes_of_spin_moments_μB": {"Mn": 3.7}}, "without_it_on_the_same_k_points": {"sizes_of_spin_moments_μB": {"Mn": 3.71}}, "list_of_orders": [{"order": "spins opposed in 2/3 of the Mn–Mn pairs at 4.25 Å and none at 6.01 Å", "energy_meV_per_magnetic_atom": -103}, {"order": "the ground state's order (spins opposed in half of the Mn–Mn pairs at 4.25 Å and all at 6.01 Å)", "energy_meV_per_magnetic_atom": -90}, {"order": "spins opposed in 2/3 of the Mn–Mn pairs at 4.25 Å and 1/3 at 6.01 Å", "energy_meV_per_magnetic_atom": -79}, {"order": "spins opposed in 7/12 of the Mn–Mn pairs at 4.25 Å and half at 6.01 Å", "energy_meV_per_magnetic_atom": -66}, {"order": "parallel spins", "energy_meV_per_magnetic_atom": 0}]}, "ground_state": {"method": "r²SCAN", "program": "dft", "energy_above_hull_meV_per_atom": 17}, "notes_on_the_results": {"notes": ["By their coarse meshes of k-points, the list's energies can be several meV off.", "Spins are opposed in half of the Mn–Mn pairs at 4.25 Å and in all at 6.01 Å. The spins form alternating (111) layers, 3.5 Å apart.", "This is the lowest state found from five collinear starts. The list's distances and energies, per Mn, are from rougher runs with fewer k-points, on the structure relaxed from parallel spins. With the two compared states relaxed and with the full k-points, this state lies 98 meV per Mn below parallel spins. The order that is lowest in the list ends 2.7 meV per Mn above this one.", "In its magnetic order, a distortion strains the crystal by up to 0.3% and shifts atoms by up to 0.05 Å, which is averaged out in the structure that is given."]}}